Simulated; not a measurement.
{"material": "amorphous SiO₂/largely crystalline HfO₂ with an oxide layer of 50% B and 50% Y", "family": "dipole layers between amorphous silica and largely crystalline hafnia", "design": {"dopant": "B", "codopant": "Y", "share": 50}, "added_cations_1e14_per_cm2": {"B": 3.63, "Y": 3.63}, "method": "Learned potentials made this structure. NEP89 quenched the two films, and PET-MAD relaxed them, and then, with every mass set to 25 u, melted the middle of the stack at 5000 K, held it at 3200 K for 4.5 ps, cooled it to 1400 K in 9 ps and then to 100 K, and relaxed it. r²SCAN at 500 eV (PAW, Γ point, dipole correction) then relaxed it for up to 12 steps, towards 0.12 eV/Å. Atoms tagged 0 stayed where the potentials put them, and those tagged 2 moved as one body. The undoped stacks' and crystalline oxides' values were calculated beforehand in the DFT code, with the same PAW files. A threshold shift is the vacuum step of a blank, which is the same stack with a layer of HfO₂, less this stack's.", "check_against_measurements": "This method missed its check: for six elements, differences between mean shifts were 0.32 V off, where 0.25 was allowed and predicting no change gives 0.44. That supports a large change's direction, and not its size. The other quantities are unchecked. No measured shift was compared for B. Measured with Y alone, in other stacks: −0.14 V for 0.1 nm of its oxide, and −0.22 V for 0.7 nm (Zheng et al., IEEE Transactions on Electron Devices, 2022).", "limits": "There is no silicon channel, gate metal or fixed charge, and the layer was put at the interface by hand. The potentials have no explicit long-range electrostatics. PET-MAD's energies favour large dipoles more than r²SCAN's do, so it probably exaggerates differences between layers. The slab's free faces can set its gap. The melt's height is fixed by an assumed volume for each oxide, which the added thickness mostly repeats.", "note": "This is one small glass. Its step scatters from glass to glass by 0.6 to 1.2 V, depending on the layer, so only the mean of many is a prediction. A state's shares are as the DFT code divides it among the atoms, and another division would give other shares.", "zero_of_the_shifts": "The blank only adds HfO₂ to HfO₂, which should shift nothing, yet its vacuum step lies 0.26 ± 0.05 V from that of the stack with no layer, for an unknown cause. So the zero of these shifts is unsure by about that much, and those from the blank were mostly more negative than the measured ones. This layer's mean shift is negative from the blank and positive from the stack with no layer, so the calculation doesn't show which way it moves a threshold.", "threshold_shift_of_all_cells_V": {"mean": -0.194, "standard_error": 0.08, "cells": 128, "mean_from_the_stack_with_no_layer": 0.071}, "r2SCAN": {"vacuum_step_hafnia_less_silica_eV": -1.516, "slab_gap_eV": 4.427, "highest_filled_state_shares": {"O": 0.95, "Si": 0.0, "Hf": 0.05, "Y": 0.0, "B": 0.0}, "lowest_empty_state_shares": {"O": 0.4, "Si": 0.0, "Hf": 0.58, "Y": 0.02, "B": 0.01}, "threshold_shift_V": 0.151, "largest_force_left_eV_per_angstrom": 0.058, "dopants": {"B": {"effective_coordination_number": 2.95, "oxygen_bond_angstrom": 1.376, "share_of_its_oxygens_on_Si": 0.27, "share_of_its_oxygens_on_Hf": 0.64}, "Y": {"effective_coordination_number": 5.33, "oxygen_bond_angstrom": 2.286, "share_of_its_oxygens_on_Si": 0.53, "share_of_its_oxygens_on_Hf": 0.58}}, "Si_O_Si_bridges": 41, "oxygens_on_one_Si": 14, "O_O_bonds": 0}, "structure_from_the_learned_potentials": {"cell_angstrom": [10.5, 10.5, 29.0], "elements": "O O O O O Si Si O Si Si Si Si O O O O O O Si O O O Si O Si Si O Si Si O O O O O O Si O O O O Si O O O O Si Si Si O O O Si Si Si O O O O O O O Si O O O Si O O Si Si O O Hf O O O Hf Hf O O O O Hf O O Hf O O Hf O Hf O O O Hf O O O O O Hf Hf O O O O O O O Hf O O O O O O O Hf Hf Hf Hf O O O O O Hf O O Hf Hf O O Hf Hf O O Hf Hf O Hf Hf O O O O Y O O O Y B O Y O O B B Y O O O B O", "tags": "00011101110100101100001110110011101000110001010010101100001001111000111112211211212111211122221112222112222221121112112221112222221211211211122111111111111111111111", "positions_angstrom": [[0.65, 7.372, 8.716], [7.923, 1.244, 8.945], [8.606, 9.774, 5.932], [2.633, 2.62, 12.762], [7.288, 10.035, 15.55], [7.368, 7.076, 10.092], [7.054, 9.508, 6.375], [5.779, 8.152, 14.553], [7.945, 2.866, 9.313], [3.397, 9.538, 12.478], [3.577, 5.791, 7.307], [8.504, 10.291, 16.577], [9.646, 9.429, 8.24], [1.666, 3.479, 5.38], [8.897, 7.658, 10.244], [0.365, 2.667, 7.478], [8.475, 4.685, 12.826], [2.172, 5.817, 11.398], [6.63, 6.561, 7.11], [2.725, 1.775, 7.002], [2.504, 6.864, 6.708], [7.392, 6.573, 8.555], [1.494, 2.787, 11.67], [0.3, 3.701, 12.283], [5.973, 4.407, 10.965], [6.426, 0.661, 8.682], [5.777, 0.323, 10.119], [9.231, 3.368, 12.114], [10.016, 9.482, 6.672], [9.395, 3.806, 5.607], [8.968, 3.268, 10.498], [6.915, 5.728, 10.867], [4.982, 9.877, 12.363], [0.58, 0.2, 6.489], [5.366, 1.982, 14.602], [1.262, 1.297, 7.491], [8.175, 3.65, 7.92], [7.003, 2.709, 5.681], [6.474, 3.311, 9.872], [3.322, 7.938, 12.285], [0.353, 3.848, 6.331], [1.536, 0.612, 8.92], [5.041, 6.431, 7.399], [0.741, 1.406, 11.248], [3.737, 4.37, 6.561], [10.427, 7.405, 14.555], [5.783, 1.675, 5.99], [3.136, 2.977, 5.996], [5.875, 3.74, 12.428], [4.432, 2.27, 5.263], [3.0, 9.945, 13.993], [7.929, 3.869, 6.334], [2.899, 4.906, 10.247], [1.317, 0.133, 10.45], [6.676, 9.743, 7.948], [6.801, 7.912, 6.205], [5.627, 1.62, 7.625], [6.175, 0.134, 5.548], [2.688, 10.235, 11.212], [0.434, 5.36, 6.948], [0.163, 8.031, 6.255], [10.1, 8.408, 9.434], [0.363, 9.329, 10.524], [6.303, 8.249, 10.496], [9.531, 8.736, 14.289], [0.928, 6.899, 7.161], [2.892, 5.455, 8.738], [7.207, 5.324, 6.223], [6.154, 9.703, 11.233], [2.415, 6.693, 12.728], [2.126, 3.486, 10.321], [3.293, 5.887, 13.884], [0.167, 2.64, 18.621], [1.628, 0.147, 21.724], [10.373, 8.252, 23.734], [5.413, 7.636, 18.608], [7.601, 8.764, 13.806], [3.376, 1.564, 22.207], [9.547, 6.036, 14.438], [10.241, 1.227, 20.036], [6.877, 0.194, 23.679], [3.419, 1.226, 19.931], [10.374, 6.812, 22.21], [3.639, 8.264, 16.277], [5.272, 0.792, 17.953], [8.742, 5.266, 19.557], [5.124, 7.927, 21.92], [10.364, 9.119, 19.698], [1.653, 10.2, 19.633], [0.613, 7.699, 15.976], [5.125, 9.4, 23.309], [8.636, 5.398, 21.725], [3.375, 0.194, 23.68], [8.622, 7.924, 21.923], [3.395, 1.936, 18.022], [3.224, 0.865, 16.334], [4.98, 3.43, 17.714], [6.871, 8.253, 23.737], [5.125, 2.678, 21.917], [6.876, 5.443, 23.679], [5.125, 4.15, 23.308], [1.66, 5.26, 19.651], [1.068, 7.265, 13.396], [10.378, 5.443, 23.684], [3.375, 5.445, 23.682], [3.376, 8.254, 23.735], [8.636, 0.147, 21.725], [1.627, 5.397, 21.725], [10.377, 0.192, 23.682], [10.443, 7.604, 18.077], [10.473, 4.101, 19.925], [8.625, 2.676, 21.922], [3.242, 6.469, 20.04], [6.997, 9.286, 19.888], [1.699, 8.922, 17.993], [1.624, 7.925, 21.924], [8.086, 0.666, 17.943], [4.664, 6.651, 15.221], [3.374, 6.815, 22.209], [6.873, 6.814, 22.21], [1.625, 9.4, 23.31], [4.172, 5.707, 17.12], [10.211, 2.951, 16.71], [5.686, 4.994, 14.944], [5.13, 0.151, 21.724], [10.377, 3.003, 23.732], [8.626, 9.398, 23.309], [6.873, 3.004, 23.733], [1.628, 2.675, 21.92], [1.628, 4.149, 23.309], [8.688, 10.198, 19.701], [3.377, 3.003, 23.734], [9.064, 6.201, 17.885], [3.355, 7.563, 18.255], [6.874, 1.566, 22.209], [10.444, 6.563, 20.032], [1.46, 1.047, 18.154], [8.628, 4.149, 23.309], [5.282, 10.194, 19.704], [6.748, 1.44, 20.035], [6.848, 2.309, 18.2], [10.376, 1.562, 22.208], [5.126, 5.4, 21.723], [2.11, 3.516, 18.585], [8.589, 2.217, 12.999], [7.847, 6.948, 13.067], [4.155, 3.604, 13.766], [9.131, 9.06, 17.383], [8.36, 3.402, 18.819], [4.448, 4.83, 10.662], [4.95, 10.49, 15.261], [9.257, 2.145, 16.233], [6.094, 5.318, 18.459], [1.831, 9.686, 15.922], [3.502, 9.194, 19.607], [1.628, 6.372, 18.014], [8.636, 5.92, 13.405], [5.042, 4.837, 17.718], [7.153, 3.222, 14.243], [9.618, 0.812, 15.908], [7.448, 9.85, 12.19], [7.909, 2.509, 16.235], [6.175, 6.616, 19.042], [7.126, 6.598, 20.029]]}, "structure_after_r2SCAN": {"cell_angstrom": [10.5, 10.5, 29.0], "elements": "O O O O O Si Si O Si Si Si Si O O O O O O Si O O O Si O Si Si O Si Si O O O O O O Si O O O O Si O O O O Si Si Si O O O Si Si Si O O O O O O O Si O O O Si O O Si Si O O Hf O O O Hf Hf O O O O Hf O O Hf O O Hf O Hf O O O Hf O O O O O Hf Hf O O O O O O O Hf O O O O O O O Hf Hf Hf Hf O O O O O Hf O O Hf Hf O O Hf Hf O O Hf Hf O Hf Hf O O O O Y O O O Y B O Y O O B B Y O O O B O", "tags": "00011101110100101100001110110011101000110001010010101100001001111000111112211211212111211122221112222112222221121112112221112222221211211211122111111111111111111111", "positions_angstrom": [[0.65, 7.372, 8.716], [7.923, 1.244, 8.945], [8.606, 9.774, 5.932], [2.897, 2.593, 12.842], [7.748, 9.969, 15.346], [7.426, 7.089, 10.089], [7.054, 9.508, 6.375], [6.288, 8.097, 14.222], [8.09, 2.841, 9.308], [3.574, 9.458, 12.389], [3.577, 5.791, 7.307], [8.995, 10.244, 16.313], [9.646, 9.429, 8.24], [1.666, 3.479, 5.38], [8.938, 7.684, 10.213], [0.365, 2.667, 7.478], [8.82, 4.692, 12.687], [2.489, 5.69, 11.387], [6.63, 6.561, 7.11], [2.725, 1.775, 7.002], [2.504, 6.864, 6.708], [7.392, 6.573, 8.555], [1.807, 2.721, 11.693], [0.605, 3.691, 12.176], [6.126, 4.429, 10.974], [6.426, 0.661, 8.682], [5.777, 0.329, 10.114], [9.546, 3.364, 11.954], [10.016, 9.482, 6.672], [9.395, 3.806, 5.607], [9.275, 3.239, 10.342], [7.055, 5.755, 10.916], [5.138, 9.947, 12.392], [0.58, 0.2, 6.489], [5.796, 1.89, 14.485], [1.262, 1.297, 7.491], [8.175, 3.65, 7.92], [7.003, 2.709, 5.681], [6.71, 3.258, 10.034], [3.732, 7.858, 12.193], [0.353, 3.848, 6.331], [1.536, 0.612, 8.92], [5.041, 6.431, 7.399], [1.038, 1.326, 11.359], [3.737, 4.37, 6.561], [10.861, 7.432, 14.375], [5.783, 1.675, 5.99], [3.136, 2.977, 5.996], [5.925, 3.84, 12.454], [4.432, 2.27, 5.263], [3.094, 9.846, 13.878], [7.929, 3.869, 6.334], [3.124, 4.811, 10.183], [1.449, 0.075, 10.441], [6.676, 9.743, 7.948], [6.801, 7.912, 6.205], [5.627, 1.62, 7.625], [6.175, 0.134, 5.548], [2.849, 10.048, 11.076], [0.434, 5.36, 6.948], [0.163, 8.031, 6.255], [10.136, 8.432, 9.428], [0.412, 9.338, 10.524], [6.372, 8.265, 10.524], [9.993, 8.785, 14.121], [0.928, 6.899, 7.161], [2.892, 5.455, 8.738], [7.207, 5.324, 6.223], [6.271, 9.743, 11.213], [2.82, 6.614, 12.648], [2.468, 3.338, 10.323], [3.7, 5.829, 13.806], [0.696, 2.591, 18.308], [2.213, 0.065, 21.417], [10.958, 8.17, 23.428], [5.977, 7.576, 18.368], [8.064, 8.798, 13.557], [3.961, 1.482, 21.901], [9.957, 6.065, 14.286], [10.828, 1.174, 19.732], [7.462, 0.112, 23.372], [3.932, 1.171, 19.633], [10.959, 6.73, 21.904], [4.385, 8.263, 16.083], [5.784, 0.743, 17.65], [9.318, 5.205, 19.255], [5.709, 7.845, 21.614], [10.953, 9.053, 19.441], [2.231, 10.15, 19.339], [1.101, 7.744, 15.761], [5.71, 9.318, 23.002], [9.221, 5.316, 21.418], [3.96, 0.112, 23.374], [9.207, 7.842, 21.616], [3.941, 1.894, 17.728], [3.659, 0.958, 15.987], [5.487, 3.391, 17.404], [7.456, 8.171, 23.43], [5.71, 2.596, 21.61], [7.461, 5.361, 23.373], [5.71, 4.068, 23.001], [2.248, 5.204, 19.338], [1.456, 7.238, 13.204], [10.963, 5.361, 23.378], [3.96, 5.363, 23.375], [3.961, 8.172, 23.428], [9.221, 0.065, 21.418], [2.212, 5.315, 21.418], [10.962, 0.11, 23.375], [11.015, 7.558, 17.819], [11.051, 4.044, 19.608], [9.21, 2.594, 21.615], [3.82, 6.394, 19.742], [7.595, 9.236, 19.579], [2.268, 8.919, 17.68], [2.209, 7.843, 21.617], [8.616, 0.648, 17.658], [5.174, 6.644, 14.99], [3.958, 6.733, 21.903], [7.458, 6.732, 21.904], [2.21, 9.318, 23.003], [4.654, 5.669, 16.891], [10.768, 2.881, 16.372], [6.167, 4.951, 14.901], [5.715, 0.069, 21.417], [10.962, 2.921, 23.425], [9.21, 9.316, 23.003], [7.458, 2.922, 23.427], [2.213, 2.593, 21.614], [2.212, 4.067, 23.002], [9.28, 10.143, 19.385], [3.962, 2.921, 23.427], [9.624, 6.171, 17.599], [3.919, 7.544, 17.952], [7.459, 1.484, 21.902], [11.021, 6.49, 19.741], [1.968, 0.97, 17.807], [9.213, 4.067, 23.002], [5.869, 10.118, 19.399], [7.288, 1.386, 19.72], [7.381, 2.279, 17.898], [10.961, 1.48, 21.901], [5.711, 5.318, 21.416], [2.65, 3.451, 18.255], [8.884, 2.209, 12.815], [8.38, 7.008, 12.815], [4.401, 3.467, 13.96], [9.708, 9.086, 17.165], [8.928, 3.335, 18.517], [4.707, 4.833, 10.363], [5.311, 10.328, 14.999], [9.784, 2.102, 15.913], [6.665, 5.261, 18.106], [1.936, 10.033, 15.767], [4.066, 9.144, 19.338], [2.187, 6.35, 17.726], [9.068, 5.937, 13.231], [5.577, 4.801, 17.397], [7.469, 3.216, 14.063], [10.142, 0.737, 15.618], [7.639, 9.96, 12.039], [8.446, 2.455, 15.944], [6.736, 6.537, 18.744], [7.687, 6.493, 19.732]]}, "run_times": ["melt and quench of 2 cells with the learned potential PET-MAD, 64 runs (164 atoms): 2,114 to 5,485 s each on 4 vCPUs (AMD EPYC, Intel Xeon).", "r²SCAN relaxation, 128 runs (164 atoms): 118 to 1,173 s each on 16 vCPUs (AMD EPYC, Intel Xeon).", "HSE06 single point, 4 runs (164 atoms): 602 to 1,145 s each on 16 vCPUs (Intel Xeon)."]}